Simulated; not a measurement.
{"film": "amorphous InGaZnO₄", "defect": "one H in an oxygen vacancy", "method": "Plane-wave PAW DFT in VASP 6.6.1, with the potentials In_d, Ga_d_GW, Zn, O and H, at 450 eV, in a periodic amorphous cell of about 72 metal atoms, made self-consistent at the one k-point (¼, ¼, ¼). Each run begins with a rough one in PBEsol, which in a charged cell gives a BRMIX warning, as it starts from neutral atoms. Every run is a single point at a structure that r²SCAN relaxed in our DFT code, in a cell that a learned potential had quenched. A defect's structure is a minimum from a search about one site. It needn't be the lowest there, nor its charge the stable one. The cell has one defect for about 100 O, and a uniform background cancels any charge. Its O are matched to the perfect film's by the least movement, which also names any vacant site, and a distance from the defect is from the nearest of that site and its H. r²SCAN and LAK are meta-GGAs, and HSE06 is a screened hybrid. A quadrupole coupling, as NMR sees it, is C_Q = eQV_zz/h, where V_zz is the largest principal value in size of the electric field gradient at the nucleus, with the atoms at rest and no spin. η is that tensor's asymmetry, from 0 to 1, and near 1 the sign of C_Q means little. Q is 2.85783 for ²H, −25.58 for ¹⁷O, 772 for ¹¹⁵In, 107 for ⁷¹Ga and 122 for ⁶⁷Zn, in mb (Pyykkö, Mol. Phys. 116, 1328, 2018), the last good to 8%. The cores are frozen, so their polarisation is left out. The atoms described are any H, any hydroxyl's O, the nearest metal to any H on metal and, where electrons are trapped, the nearby metal or pair of metals whose spheres gain most s electrons in r²SCAN. Beside an H, those must also match the metals that hold the electrons in our DFT code. If that leaves no O or no metal, the most changed one is added, which is that within 4 Å whose 1s level the defect moves most, up or down. In, Ga and Zn count as bonded to O within 2.65, 2.35 and 2.5 Å, and to H within 2.45, 2.2 and 2.25, and H to O within 1.3. Sites with no such form, which can be most of them, give no value. Two sites that lead to one form count once, and a quantity is over those that have it in all its methods.", "film's_making": "The film is modelled by 8 cubic, periodic and stoichiometric cells of 168 atoms, with no surface and no hydrogen of their own. A learned potential cooled each from a melt, at 10 K/ps from 1,900 to 700 K, at no pressure. r²SCAN relaxed the cells to zero pressure, though a cube keeps a shear stress of about 1 GPa, and aged them: it put a vacancy (neutral, and +2) or a proton at each O, or a hydride beside each metal atom, relaxed, undid that and relaxed again, and kept any form that was over 0.04 eV lower with no O–O or metal–metal bond. A wider search can still find lower ones. A sputtered or ALD film isn't made so, and its structure may differ.", "known_errors": "Against PySCF's r²SCAN with all electrons in 11 small molecules, the gradients at In, Ga and Zn were on average 10 to 12% too small with the usual potentials, and 2 to 4% with semicore ones, which free the next s and p shells. With either they were about 4% too small at O, and 3% too large at H. In four cells of amorphous InGaZnO₄, semicore potentials raised In's by 10%, Ga's by 9% and Zn's by 4%. No value here is corrected for that. In five defects' cells with the usual potentials, a cutoff of 600 eV or four k-points moved an element's in r²SCAN by under 1% on average. No larger cell was tried, and no second code has repeated a film.", "lab_check": "Against seven measured couplings of Zn, Ga and O in crystalline oxides and hydroxides, r²SCAN's median miss was 20%, which misses our bar of 15%, LAK's 20% and HSE06's 18%. r²SCAN's were 20 to 26% too small at three Ga, 43% at the one Zn, and up to 17% too large at three O. With semicore potentials, which we tried afterwards, its median miss was 18%. We found none at In or H, or in a film.", "summary_of": "Quadrupole couplings", "density_g/cm³": 5.84, "cells": 8, "the size of ²H's C_Q at an H on metal at charge +1, in MHz": {"values": 48, "how_many_of_those_are_of_a_form_that": {"leaves a lasting rearrangement of the film": 10, "lies over another that a wider search found at its site": 4, "relaxes to another structure in HSE06": 2}, "mean": {"r²SCAN": 0.056, "LAK": 0.058, "HSE06": 0.058}, "standard_deviation": {"r²SCAN": 0.014, "LAK": 0.014, "HSE06": 0.014}, "least": {"r²SCAN": 0.026, "LAK": 0.027, "HSE06": 0.027}, "most": {"r²SCAN": 0.076, "LAK": 0.08, "HSE06": 0.078}, "mean_by_the_atom's_neighbours,_or_for_a_hydroxyl's_H_by_its_O's": {"Ga (4 values)": {"r²SCAN": 0.072, "LAK": 0.075, "HSE06": 0.073}, "GaZn (8 values)": {"r²SCAN": 0.063, "LAK": 0.065, "HSE06": 0.064}, "In2 (8 values)": {"r²SCAN": 0.051, "LAK": 0.054, "HSE06": 0.053}, "InGa (7 values)": {"r²SCAN": 0.056, "LAK": 0.058, "HSE06": 0.058}, "InGaZn (3 values)": {"r²SCAN": 0.06, "LAK": 0.062, "HSE06": 0.062}, "InZn (9 values)": {"r²SCAN": 0.053, "LAK": 0.055, "HSE06": 0.055}, "InZn2 (3 values)": {"r²SCAN": 0.035, "LAK": 0.036, "HSE06": 0.036}, "Zn2 (3 values)": {"r²SCAN": 0.061, "LAK": 0.063, "HSE06": 0.063}}}, "the size of ²H's C_Q at an H on metal at charge −1 (with two electrons trapped on metals), in MHz": {"values": 66, "how_many_of_those_are_of_a_form_that": {"leaves a lasting rearrangement of the film": 13, "lies over another that a wider search found at its site": 44, "is of a sort that in HSE06 is almost never as stable as charge +1, except in Ga-rich films with no In": 66, "is shallow in r²SCAN, and may ionise in a larger cell": 36, "relaxes to another structure in HSE06": 2}, "mean": {"r²SCAN": 0.066, "LAK": 0.068, "HSE06": 0.067}, "standard_deviation": {"r²SCAN": 0.016, "LAK": 0.016, "HSE06": 0.016}, "least": {"r²SCAN": 0.028, "LAK": 0.03, "HSE06": 0.029}, "most": {"r²SCAN": 0.102, "LAK": 0.105, "HSE06": 0.105}, "mean_by_the_atom's_neighbours,_or_for_a_hydroxyl's_H_by_its_O's": {"Ga (7 values)": {"r²SCAN": 0.077, "LAK": 0.08, "HSE06": 0.078}, "GaZn (14 values)": {"r²SCAN": 0.071, "LAK": 0.074, "HSE06": 0.073}, "In2 (9 values)": {"r²SCAN": 0.063, "LAK": 0.066, "HSE06": 0.064}, "InGa (7 values)": {"r²SCAN": 0.073, "LAK": 0.076, "HSE06": 0.075}, "InZn (13 values)": {"r²SCAN": 0.057, "LAK": 0.059, "HSE06": 0.059}, "Zn2 (7 values)": {"r²SCAN": 0.068, "LAK": 0.07, "HSE06": 0.07}}}, "the size of ¹¹⁵In's C_Q at a metal with a share of the trapped electrons at charge −1 (with two electrons trapped on metals), in MHz": {"values": 50, "how_many_of_those_are_of_a_form_that": {"is shallow in r²SCAN, and may ionise in a larger cell": 31, "is of a sort that in HSE06 is almost never as stable as charge +1, except in Ga-rich films with no In": 50, "lies over another that a wider search found at its site": 30, "leaves a lasting rearrangement of the film": 9, "relaxes to another structure in HSE06": 3}, "mean": {"r²SCAN": 275, "LAK": 284, "HSE06": 293}, "standard_deviation": {"r²SCAN": 101, "LAK": 102, "HSE06": 105}, "least": {"r²SCAN": 75, "LAK": 82, "HSE06": 83}, "most": {"r²SCAN": 530, "LAK": 526, "HSE06": 548}, "mean_by_the_atom's_neighbours,_or_for_a_hydroxyl's_H_by_its_O's": {"3 O (14 values)": {"r²SCAN": 348, "LAK": 359, "HSE06": 369}, "4 O (22 values)": {"r²SCAN": 251, "LAK": 260, "HSE06": 268}, "4 O and 1 H (4 values)": {"r²SCAN": 200, "LAK": 206, "HSE06": 216}, "5 O (8 values)": {"r²SCAN": 208, "LAK": 215, "HSE06": 221}}}, "the size of ¹¹⁵In's C_Q at the nearest metal to an H on metal at charge +1, in MHz": {"values": 9, "how_many_of_those_are_of_a_form_that": {"leaves a lasting rearrangement of the film": 2, "relaxes to another structure in HSE06": 1}, "mean": {"r²SCAN": 257, "LAK": 254, "HSE06": 268}, "standard_deviation": {"r²SCAN": 94, "LAK": 93, "HSE06": 98}, "least": {"r²SCAN": 111, "LAK": 111, "HSE06": 115}, "most": {"r²SCAN": 397, "LAK": 392, "HSE06": 415}, "mean_by_the_atom's_neighbours,_or_for_a_hydroxyl's_H_by_its_O's": {"4 O and 1 H (4 values)": {"r²SCAN": 296, "LAK": 292, "HSE06": 310}, "5 O and 1 H (4 values)": {"r²SCAN": 190, "LAK": 189, "HSE06": 198}}}, "the size of ¹¹⁵In's C_Q at the nearest metal to an H on metal at charge −1 (with two electrons trapped on metals), in MHz": {"values": 16, "how_many_of_those_are_of_a_form_that": {"is shallow in r²SCAN, and may ionise in a larger cell": 9, "lies over another that a wider search found at its site": 13, "is of a sort that in HSE06 is almost never as stable as charge +1, except in Ga-rich films with no In": 16, "leaves a lasting rearrangement of the film": 2}, "mean": {"r²SCAN": 295, "LAK": 292, "HSE06": 308}, "standard_deviation": {"r²SCAN": 91, "LAK": 89, "HSE06": 95}, "least": {"r²SCAN": 93, "LAK": 92, "HSE06": 97}, "most": {"r²SCAN": 451, "LAK": 448, "HSE06": 472}, "mean_by_the_atom's_neighbours,_or_for_a_hydroxyl's_H_by_its_O's": {"4 O and 1 H (7 values)": {"r²SCAN": 276, "LAK": 273, "HSE06": 289}, "5 O and 1 H (7 values)": {"r²SCAN": 281, "LAK": 279, "HSE06": 293}}}, "the size of ¹⁷O's C_Q at the most changed O within 4 Å at charge +1, in MHz": {"values": 48, "how_many_of_those_are_of_a_form_that": {"leaves a lasting rearrangement of the film": 10, "lies over another that a wider search found at its site": 4, "relaxes to another structure in HSE06": 2}, "mean": {"r²SCAN": 3.58, "LAK": 3.36, "HSE06": 3.72}, "standard_deviation": {"r²SCAN": 1.52, "LAK": 1.42, "HSE06": 1.56}, "least": {"r²SCAN": 1.07, "LAK": 0.96, "HSE06": 1.2}, "most": {"r²SCAN": 6.89, "LAK": 6.51, "HSE06": 7.1}, "mean_by_the_atom's_neighbours,_or_for_a_hydroxyl's_H_by_its_O's": {"GaZn2 (3 values)": {"r²SCAN": 4.24, "LAK": 3.94, "HSE06": 4.37}, "In2Ga (3 values)": {"r²SCAN": 5.53, "LAK": 5.19, "HSE06": 5.72}, "In2GaZn (7 values)": {"r²SCAN": 2.7, "LAK": 2.56, "HSE06": 2.82}, "In2Zn2 (3 values)": {"r²SCAN": 1.89, "LAK": 1.8, "HSE06": 1.93}, "In3Zn (4 values)": {"r²SCAN": 2.38, "LAK": 2.24, "HSE06": 2.52}, "InGa2 (5 values)": {"r²SCAN": 5.77, "LAK": 5.44, "HSE06": 5.97}, "InGa2Zn (3 values)": {"r²SCAN": 2.73, "LAK": 2.64, "HSE06": 2.79}, "InGaZn (4 values)": {"r²SCAN": 4.86, "LAK": 4.55, "HSE06": 5.03}, "InGaZn2 (4 values)": {"r²SCAN": 1.85, "LAK": 1.73, "HSE06": 1.96}, "InZn3 (3 values)": {"r²SCAN": 2.44, "LAK": 2.29, "HSE06": 2.59}}}, "the size of ¹⁷O's C_Q at the most changed O within 4 Å at charge −1 (with two electrons trapped on metals), in MHz": {"values": 66, "how_many_of_those_are_of_a_form_that": {"leaves a lasting rearrangement of the film": 13, "lies over another that a wider search found at its site": 44, "is of a sort that in HSE06 is almost never as stable as charge +1, except in Ga-rich films with no In": 66, "is shallow in r²SCAN, and may ionise in a larger cell": 36, "relaxes to another structure in HSE06": 2}, "mean": {"r²SCAN": 3.83, "LAK": 3.6, "HSE06": 4.0}, "standard_deviation": {"r²SCAN": 1.24, "LAK": 1.14, "HSE06": 1.28}, "least": {"r²SCAN": 1.22, "LAK": 1.13, "HSE06": 1.24}, "most": {"r²SCAN": 6.32, "LAK": 5.92, "HSE06": 6.53}, "mean_by_the_atom's_neighbours,_or_for_a_hydroxyl's_H_by_its_O's": {"Ga2Zn (6 values)": {"r²SCAN": 4.49, "LAK": 4.23, "HSE06": 4.64}, "GaZn2 (5 values)": {"r²SCAN": 3.94, "LAK": 3.73, "HSE06": 4.16}, "In2Ga (9 values)": {"r²SCAN": 4.37, "LAK": 4.07, "HSE06": 4.61}, "In2GaZn (7 values)": {"r²SCAN": 2.88, "LAK": 2.72, "HSE06": 3.06}, "In2Zn2 (4 values)": {"r²SCAN": 3.24, "LAK": 3.08, "HSE06": 3.39}, "InGaZn (7 values)": {"r²SCAN": 5.04, "LAK": 4.7, "HSE06": 5.25}, "InGaZn2 (5 values)": {"r²SCAN": 2.46, "LAK": 2.36, "HSE06": 2.57}, "InZn3 (6 values)": {"r²SCAN": 3.04, "LAK": 2.88, "HSE06": 3.18}}}, "the size of ⁶⁷Zn's C_Q at a metal with a share of the trapped electrons at charge −1 (with two electrons trapped on metals), in MHz": {"values": 27, "how_many_of_those_are_of_a_form_that": {"leaves a lasting rearrangement of the film": 7, "lies over another that a wider search found at its site": 17, "is of a sort that in HSE06 is almost never as stable as charge +1, except in Ga-rich films with no In": 27, "is shallow in r²SCAN, and may ionise in a larger cell": 13}, "mean": {"r²SCAN": 21.5, "LAK": 22.1, "HSE06": 22.3}, "standard_deviation": {"r²SCAN": 10.0, "LAK": 10.1, "HSE06": 10.1}, "least": {"r²SCAN": 9.0, "LAK": 9.7, "HSE06": 9.6}, "most": {"r²SCAN": 48.1, "LAK": 49.1, "HSE06": 49.0}, "mean_by_the_atom's_neighbours,_or_for_a_hydroxyl's_H_by_its_O's": {"2 O and 1 H (5 values)": {"r²SCAN": 27.9, "LAK": 28.5, "HSE06": 28.7}, "3 O (15 values)": {"r²SCAN": 19.0, "LAK": 19.6, "HSE06": 19.8}, "4 O (5 values)": {"r²SCAN": 13.3, "LAK": 13.9, "HSE06": 13.9}}}, "the size of ⁶⁷Zn's C_Q at the nearest metal to an H on metal at charge +1, in MHz": {"values": 17, "how_many_of_those_are_of_a_form_that": {"leaves a lasting rearrangement of the film": 4, "lies over another that a wider search found at its site": 1, "relaxes to another structure in HSE06": 1}, "mean": {"r²SCAN": 21.5, "LAK": 21.8, "HSE06": 22.2}, "standard_deviation": {"r²SCAN": 9.8, "LAK": 9.9, "HSE06": 9.9}, "least": {"r²SCAN": 7.8, "LAK": 8.1, "HSE06": 8.4}, "most": {"r²SCAN": 53.9, "LAK": 54.3, "HSE06": 54.5}, "mean_by_the_atom's_neighbours,_or_for_a_hydroxyl's_H_by_its_O's": {"3 O and 1 H (12 values)": {"r²SCAN": 20.8, "LAK": 21.0, "HSE06": 21.4}, "4 O and 1 H (4 values)": {"r²SCAN": 15.7, "LAK": 16.2, "HSE06": 16.3}}}, "the size of ⁶⁷Zn's C_Q at the nearest metal to an H on metal at charge −1 (with two electrons trapped on metals), in MHz": {"values": 24, "how_many_of_those_are_of_a_form_that": {"is shallow in r²SCAN, and may ionise in a larger cell": 10, "is of a sort that in HSE06 is almost never as stable as charge +1, except in Ga-rich films with no In": 24, "lies over another that a wider search found at its site": 14, "leaves a lasting rearrangement of the film": 4}, "mean": {"r²SCAN": 19.4, "LAK": 19.7, "HSE06": 20.0}, "standard_deviation": {"r²SCAN": 6.4, "LAK": 6.4, "HSE06": 6.5}, "least": {"r²SCAN": 7.5, "LAK": 7.7, "HSE06": 7.9}, "most": {"r²SCAN": 35.0, "LAK": 35.4, "HSE06": 35.6}, "mean_by_the_atom's_neighbours,_or_for_a_hydroxyl's_H_by_its_O's": {"3 O and 1 H (16 values)": {"r²SCAN": 19.7, "LAK": 20.0, "HSE06": 20.4}, "4 O and 1 H (7 values)": {"r²SCAN": 18.0, "LAK": 18.5, "HSE06": 18.6}}}, "the size of ⁷¹Ga's C_Q at a metal with a share of the trapped electrons at charge −1 (with two electrons trapped on metals), in MHz": {"values": 36, "how_many_of_those_are_of_a_form_that": {"leaves a lasting rearrangement of the film": 6, "lies over another that a wider search found at its site": 28, "is of a sort that in HSE06 is almost never as stable as charge +1, except in Ga-rich films with no In": 36, "is shallow in r²SCAN, and may ionise in a larger cell": 15, "relaxes to another structure in HSE06": 1}, "mean": {"r²SCAN": 21.0, "LAK": 22.0, "HSE06": 22.0}, "standard_deviation": {"r²SCAN": 6.9, "LAK": 7.3, "HSE06": 7.2}, "least": {"r²SCAN": 10.5, "LAK": 10.9, "HSE06": 11.7}, "most": {"r²SCAN": 40.4, "LAK": 41.9, "HSE06": 41.7}}, "the size of ⁷¹Ga's C_Q at the nearest metal to an H on metal at charge +1, in MHz": {"values": 22, "how_many_of_those_are_of_a_form_that": {"leaves a lasting rearrangement of the film": 4, "lies over another that a wider search found at its site": 3}, "mean": {"r²SCAN": 14.4, "LAK": 14.4, "HSE06": 14.9}, "standard_deviation": {"r²SCAN": 4.6, "LAK": 4.7, "HSE06": 4.8}, "least": {"r²SCAN": 5.6, "LAK": 5.7, "HSE06": 5.6}, "most": {"r²SCAN": 21.5, "LAK": 21.6, "HSE06": 22.1}, "mean_by_the_atom's_neighbours,_or_for_a_hydroxyl's_H_by_its_O's": {"3 O and 1 H (15 values)": {"r²SCAN": 12.9, "LAK": 12.9, "HSE06": 13.3}, "4 O and 1 H (7 values)": {"r²SCAN": 17.7, "LAK": 17.7, "HSE06": 18.3}}}, "the size of ⁷¹Ga's C_Q at the nearest metal to an H on metal at charge −1 (with two electrons trapped on metals), in MHz": {"values": 24, "how_many_of_those_are_of_a_form_that": {"leaves a lasting rearrangement of the film": 7, "lies over another that a wider search found at its site": 16, "is of a sort that in HSE06 is almost never as stable as charge +1, except in Ga-rich films with no In": 24, "is shallow in r²SCAN, and may ionise in a larger cell": 16, "relaxes to another structure in HSE06": 1}, "mean": {"r²SCAN": 20.4, "LAK": 20.5, "HSE06": 20.9}, "standard_deviation": {"r²SCAN": 7.9, "LAK": 7.9, "HSE06": 8.1}, "least": {"r²SCAN": 7.9, "LAK": 7.9, "HSE06": 8.1}, "most": {"r²SCAN": 36.3, "LAK": 36.4, "HSE06": 37.0}, "mean_by_the_atom's_neighbours,_or_for_a_hydroxyl's_H_by_its_O's": {"3 O and 1 H (13 values)": {"r²SCAN": 20.9, "LAK": 20.9, "HSE06": 21.5}, "4 O and 1 H (10 values)": {"r²SCAN": 19.8, "LAK": 20.0, "HSE06": 20.4}}}}